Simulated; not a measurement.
{"formula": "MnAu3Al2", "space_group": "Cmmm", "property": "electric field gradients and quadrupole couplings", "method": {"name": "r²SCAN", "program": "dft", "known_error": "These runs use the DFT code's usual PAW data, as the ground state did."}, "notes": ["The gradients are for atoms at rest. Vzz is the tensor's principal value of largest size. A coupling is the size of eQVzz/h, for the isotope's tabulated quadrupole moment Q (Stone, IAEA, INDC(NDS)-0833, 2021). A site's number counts its element's sites in the structure's order.", "Spin–orbit coupling is left out, which can move the gradients at and beside Au. In our tests it moved some heavy elements' by next to nothing, and Bi's in Bi₂Se₃ by over half.", "The gradients are those of the magnetic state, whose order, uneven filling of the orbitals or slight distortion can give a site a gradient or an asymmetry that the structure's symmetry forbids. Where it makes a site's atoms differ, the largest is given. An NQR line leaves out the hyperfine field of that order, which would split it.", "The remaining notes are on the crystal's structure and ground state.", "r²SCAN can give a metal moments that are too large, or that the real one lacks, and can choose the wrong order."], "caution": "Some of these results are doubtful; see the notes after them.", "values": {"sites": {"Mn": {"Vzz_1e21_V_per_m2": 1.03, "asymmetry": 0.41, "isotope": "55Mn", "quadrupole_coupling_size_MHz": 8.22, "highest_NQR_line_MHz": 2.39}, "Au1": {"Vzz_1e21_V_per_m2": -4.13, "asymmetry": 0.22, "Vzz_axis": "along b", "isotope": "197Au", "quadrupole_coupling_size_MHz": 54.6, "highest_NQR_line_MHz": 27.5}, "Au2": {"Vzz_1e21_V_per_m2": 5.2, "asymmetry": 0.65, "Vzz_axis": "towards a neighbouring Al", "isotope": "197Au", "quadrupole_coupling_size_MHz": 68.7, "highest_NQR_line_MHz": 36.7}, "Al1": {"Vzz_1e21_V_per_m2": -1.55, "asymmetry": 0.17, "isotope": "27Al", "quadrupole_coupling_size_MHz": 5.49, "highest_NQR_line_MHz": 1.64}, "Al2": {"Vzz_1e21_V_per_m2": -1.13, "asymmetry": 0.37, "isotope": "27Al", "quadrupole_coupling_size_MHz": 4.02, "highest_NQR_line_MHz": 1.18}, "Al3": {"Vzz_1e21_V_per_m2": 0.66, "asymmetry": 0.36, "isotope": "27Al", "quadrupole_coupling_size_MHz": 2.33, "highest_NQR_line_MHz": 0.682}}}, "structure": {"cell": {"a": 4.345, "b": 13.069, "c": 6.821}, "sites": [["Mn", "4i", 0, 0.172, 0], ["Au", "4k", 0, 0, 0.2381], ["Au", "8n", 0, 0.3341, 0.2673], ["Al", "2b", 0.5, 0, 0], ["Al", "2c", 0.5, 0, 0.5], ["Al", "4j", 0, 0.161, 0.5]], "relaxed_in": "r²SCAN", "starting_structure": "a calculated one from the Alexandria database"}, "ground_state": {"method": "r²SCAN", "program": "dft", "energy_above_hull_meV_per_atom": 68, "magnetic_order": "antiferromagnetic"}, "notes_on_the_results": {"notes": ["By Löwdin's projections in the DFT code, Au1's d orbitals hold 9.62 electrons, and dxy + dx²−y² − (dxz + dyz)/2 − dz² is −0.04, with z along the axis of Vzz; Au2's d orbitals hold 9.63 electrons, and dxy + dx²−y² − (dxz + dyz)/2 − dz² is +0.01, with z along the axis of Vzz. These counts move charge from anions to cations, so they compare only between sites with like neighbours, and to about 0.03 electron. A positive imbalance makes Vzz more positive, but uneven p orbitals, which aren't counted, often outweigh it.", "The gradient at Au1 and Au2 is less sure than the known error says. Those of linear gold(I) were 11 to 38% too small, and those of square-planar gold(III) up to 1.9 mm/s off, most of all where the measured one is near zero.", "At Mn, Al1, Al2 and Al3, a coarser mesh of k-points may change the gradient by up to a quarter, or by 0.04 × 10²¹ V/m² where it is small."]}, "run_times": {"this_property": ["r²SCAN single point with electric field gradients (24 atoms, 480 k-points, spin-polarised): 1.8 min on 16 vCPUs (Intel Xeon).", "r²SCAN single point with electric field gradients on a coarser k-mesh as a check (24 atoms, 240 k-points, spin-polarised): 88 s on 16 vCPUs (Intel Xeon).", "r²SCAN single point (24 atoms, 240 k-points, spin-polarised): 49 s on 16 vCPUs (AMD EPYC).", "Together these used 65 vCPU-minutes."]}}